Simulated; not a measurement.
{"material": "amorphous Ta₆₃La₃₇ oxide", "nominal_atomic_percent": {"La": 11.82, "O": 68.05, "Ta": 20.13}, "how_its_cells_were_made": "The learned potential PET-MAD-S 1.6 cooled 6 melts of about 100 atoms (starting temperature 4200 to 4500 K) at 93 to 98 K/ps, with its pressure corrected to DFT's, to 45% of their starting temperature, and then to 300 K in a few ps. VASP, in r²SCAN+rVV10 without spin, then relaxed each glass's atoms and volume at 0 K. Springs kept the hot anions from pairing. So fast a quench leaves more disorder than a real glass has, and the composition may really crystallise or unmix.", "cell": "Number 1 of 6. One cell's values scatter about the glass's.", "atoms_in_the_cell": {"La": 12, "O": 68, "Ta": 20}, "structure": {"method": "A learned potential's quench, last relaxed in r²SCAN+rVV10 by our DFT code.", "cubic_cell_side_angstrom": 11.28, "positions_angstrom": {"La": [[3.45, 2.55, 7.55], [7.97, 4.23, 3.42], [2.75, 11.19, 4.77], [11.09, 5.6, 1.94], [3.18, 6.82, 7.54], [8.71, 3.56, 10.51], [11.03, 1.75, 6.06], [4.74, 6.06, 2.37], [6.97, 0.79, 7.26], [8.3, 8.07, 7.15], [5.08, 0.99, 10.61], [2.48, 7.88, 11.15]], "O": [[7.35, 5.68, 7.35], [9.57, 3.41, 1.51], [0.07, 7.58, 0.36], [7.43, 8.76, 1.1], [1.08, 0.88, 2.96], [9.47, 8.33, 2.75], [9.71, 5.64, 4.0], [9.86, 6.28, 6.92], [6.7, 9.68, 6.55], [7.64, 10.27, 3.4], [3.85, 0.25, 2.66], [0.55, 1.09, 0.49], [4.93, 5.04, 7.93], [10.85, 2.69, 9.98], [5.64, 8.87, 3.33], [10.31, 10.98, 10.24], [10.24, 8.19, 5.56], [8.48, 2.92, 8.16], [4.46, 9.92, 10.19], [2.6, 0.04, 7.01], [5.26, 6.93, 6.04], [10.05, 2.19, 3.78], [9.54, 5.7, 0.11], [3.41, 3.65, 2.82], [5.0, 7.57, 0.46], [3.52, 8.77, 5.01], [10.14, 10.77, 4.34], [2.19, 10.06, 0.86], [7.36, 7.9, 4.86], [3.04, 7.89, 2.36], [2.16, 2.31, 5.27], [3.88, 4.3, 5.84], [2.31, 8.79, 8.88], [4.81, 0.54, 8.36], [1.26, 9.49, 4.03], [0.87, 4.66, 4.38], [6.82, 4.96, 10.24], [1.96, 3.87, 10.37], [0.41, 7.19, 3.59], [6.82, 1.33, 3.11], [7.07, 8.97, 9.73], [1.36, 6.92, 5.88], [5.78, 2.84, 6.66], [4.49, 4.48, 0.54], [9.53, 8.29, 9.42], [4.64, 3.03, 9.6], [3.78, 6.33, 9.79], [2.18, 0.36, 9.6], [5.16, 10.91, 4.87], [10.58, 4.08, 6.3], [8.73, 10.43, 7.92], [5.89, 4.82, 4.27], [3.14, 5.99, 4.12], [0.84, 6.21, 9.54], [5.76, 10.67, 1.09], [0.93, 3.42, 1.75], [3.21, 1.88, 0.62], [8.46, 1.15, 5.48], [2.17, 5.66, 1.18], [7.87, 4.0, 5.67], [7.18, 6.36, 2.46], [1.91, 4.69, 7.68], [11.04, 0.35, 7.83], [7.47, 0.48, 9.96], [10.03, 4.94, 9.0], [4.38, 9.12, 7.27], [1.07, 2.43, 8.12], [9.4, 0.68, 1.84]], "Ta": [[11.02, 6.0, 5.39], [10.8, 1.98, 1.97], [8.66, 10.28, 9.7], [8.64, 0.62, 3.69], [5.71, 11.0, 3.04], [8.89, 4.51, 7.23], [5.5, 8.72, 5.48], [5.92, 4.67, 6.18], [2.15, 0.47, 1.42], [10.45, 6.85, 10.21], [7.57, 8.14, 2.93], [2.65, 3.86, 0.88], [2.31, 7.7, 4.01], [10.7, 9.01, 4.02], [5.93, 9.05, 11.23], [0.39, 0.95, 9.46], [0.7, 4.21, 9.0], [3.4, 10.26, 8.4], [2.64, 4.01, 4.47], [5.03, 4.88, 9.86]]}}, "density": {"method": "The volume that VASP's r²SCAN+rVV10 gave after the learned potential's quench.", "known_error": "It was 4% from the measured density (root mean square) in 45 oxide glasses and dense films.", "g_per_cm3": 7.37}, "thermal_conductivity": {"method": "Calculated by the harmonic theory of Allen and Feldman, in r²SCAN+rVV10 without spin, by our plane-wave PAW DFT code. That relaxed the cell's atoms again at its volume, to 0.003 eV/Å, and found its force constants by perturbation theory, at 500 eV and Γ. They were interpolated to 4×4×4 wavevectors, with the long-ranged forces of the Born charges. A mode's diffusivity sums its couplings to the others by the heat flux, and we gave that sum's delta function a Gaussian's standard deviation of 1 meV, which is four spacings of the lower half of the modes. The modes have Bose–Einstein statistics, and the structure is frozen at every temperature. Anharmonicity, the long free paths of sound waves, any electrons' heat and a film's interfaces are left out.", "known_error": "It usually reads low, and it failed its check on films. For about 55 bulk oxide glasses at room temperature, it gave a median 0.8 of the measured value, and 0.65 to 1.1 for eight in ten. About a quarter of those were measured as diffusivities, which we multiplied by our own heat capacities. For 19 oxide and nitride films the median was 0.8 too, but that range was 0.5 to 1.6, and it predicted the changes between one laboratory's films no better than assuming none. In–Zn and In–Ga–Zn oxides read 0.45 to 0.75, and no oxide of Hf or Zr could be checked. Other temperatures are nearly unchecked, and the cold values can be much lower still, as Si₃N₄'s was at 100 K.", "at_300_k_w_per_m_k": 0.682, "along_x_y_and_z_at_300_k_w_per_m_k": [0.746, 0.648, 0.651], "by_temperature_w_per_m_k": {"100 K": 0.364, "150 K": 0.488, "200 K": 0.576, "250 K": 0.638, "300 K": 0.682, "400 K": 0.737, "500 K": 0.767, "600 K": 0.786}}, "dielectric_response": {"method": "Perturbation theory in r²SCAN+rVV10 by our DFT code, on a shifted 2×2×2 mesh, with the ions' part from the harmonic modes at Γ. One soft mode can dominate that part in a cell.", "known_error": "These weren't themselves checked against measurements. In 356 oxide cells both constants were a median 2% above those of a method in VASP, whose static constant erred by about 25% against measured oxides. That one was 1.6 to 1.8 times too high for five of nine films with much La or Zr, and only 0.4 to 0.6 of the four highest measured constants, those of Nb₂O₅, SrTa₂O₆, LaLuO₃ and a bismuth borate.", "electronic_dielectric_constant": 4.22, "static_dielectric_constant": 19.6, "mean_born_charges_e": {"La": 4.37, "O": -2.44, "Ta": 5.69}}, "run_times": ["r²SCAN+rVV10 relaxation, perturbation theory with a field and Allen–Feldman sums in our DFT code (100 atoms): 561 s on 16 vCPUs (AMD EPYC)."]}